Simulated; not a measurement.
{"formula": "LaCoO3", "space_group": "R-3c", "property": "electronic permittivity and Born charges", "method": {"name": "HSE06 perturbation theory, with the ions held, on the structure from r²SCAN+U (U = 2.3 eV on Co)", "program": "dft", "known_error": "In our tests of HSE06 on 19 crystals without moments, the electronic permittivity was typically 2% from the measured one, and at worst 35% too low."}, "notes": ["The indices and the reflectance, at normal incidence, hold well below the gap and above the vibrations, and the polarisability is by Clausius and Mossotti's relation. A single permittivity is a mean over directions, and the single index and the reflectance follow from the mean electronic permittivity. The principal indices are listed lowest first, and the birefringence is their spread.", "Tensors have x along a and y in the plane of a and b, and a Born tensor is that of the atom at its site's listed position, with a row for each direction of the field.", "The structure's stability wasn't tested in HSE06.", "The remaining notes are on the crystal's structure and ground state.", "In a compound of low-spin Fe, Co or Ni without moments, the gap in r²SCAN+U can be too wide as well as too narrow."], "caution": "The crystal's structure or ground state is in some doubt; see the notes after the results.", "structure": {"cell": {"a": 5.436, "c": 13.083}, "sites": [["La", "6a", 0, 0, 0.25], ["Co", "6b", 0, 0, 0], ["O", "18e", 0.4491, 0, 0.25]], "relaxed_in": "r²SCAN+U (U = 2.3 eV on Co)", "starting_structure": "a calculated one from the Materials Project"}, "values": {"electronic_permittivity": 6.21, "refractive_index": 2.49, "principal_refractive_indices": [2.464, 2.506, 2.506], "birefringence": 0.042, "reflectance_below_the_gap": 0.183, "electronic_polarisability_Å3_per_formula_unit": 8.45, "electronic_permittivity_tensor": [[6.28, 0, 0], [0, 6.28, 0], [0, 0, 6.07]], "born_charges_e": [{"site": "La", "mean": 4.32, "tensor": [[4.42, 0, 0], [0, 4.42, 0], [0, 0, 4.14]]}, {"site": "Co", "mean": 3.7, "tensor": [[3.73, -0.72, 0], [0.72, 3.73, 0], [0, 0, 3.62]]}, {"site": "O", "mean": -2.67, "tensor": [[-2.05, 0, 0], [0, -3.39, -0.92], [0, -0.94, -2.59]]}]}, "ground_state": {"method": "r²SCAN+U", "program": "dft", "energy_above_hull_meV_per_atom": 0, "magnetic_order": "none"}, "notes_on_the_results": {"notes": ["The remaining notes are on the crystal's structure and ground state.", "It has no moments but a trace, of 0.08 μB. Its two spins still fill differently shaped orbitals. That is a mixture of low and high spin, which this method can give near a spin crossover, and which may not be real."]}, "run_times": {"this_property": ["HSE06 single point (10 atoms, 50 k-points, spin-polarised): 74 s on 16 vCPUs (AMD EPYC).", "HSE06 DFPT permittivity and Born charges with their ground state (10 atoms, 50 k-points, spin-polarised): 6.9 min on 16 vCPUs (AMD EPYC).", "HSE06 DFPT permittivity and Born charges with their ground state (10 atoms, 243 k-points, 400-point k-mesh for the field's response in a reduced basis, 3×3×3 k-mesh for the exact exchange in that response, spin-polarised): 16 min on 32 vCPUs (AMD EPYC).", "PBEsol+U single point, 2 runs (10 atoms): 7 s (108 k-points, spin-polarised) and 8 s (7×7×7 k-mesh) on 4 vCPUs (AMD EPYC).", "PBEsol+U single point with band energies, 2 runs (10 atoms, 7×7×7 k-mesh): 7 s (bands at 9 k-points) and 11 s (bands at 112 k-points) on 4 vCPUs (AMD EPYC).", "Together these used 11 vCPU-hours."]}}